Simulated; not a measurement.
{"material": "amorphous Ga₀.₆Ta₀.₄O₁.₉ on 4H-SiC", "family": "amorphous insulators on GaN and silicon carbide", "design": {"channel": "4H-SiC", "host": "Ga", "guest": "Ta", "share": 0.4, "nitrogen": 0}, "what": "one periodic stack of amorphous Ga₀.₆Ta₀.₄O₁.₉ and 4H-SiC(0001), with two interfaces", "formula": "Ga22Ta14C120H24O80Si120", "method": "Quenched from the melt with the learned potential PET-MAD, and partly relaxed in r²SCAN with the channel's inner planes held. The barriers use this stack's line-up, HSE06 edges for the channel, and dielectric-dependent PBE0 edges for the vibrating glass. The channel is two mirrored halves, whose backs are capped with hydrogen and face each other across a gap.", "check_against_measurements": {"summary": "Barriers for holes were compared with 18 photoemission values from three groups, mostly of simple oxides on GaN. A change of insulator within one group's values was 0.63 eV off, against 1.03 eV for predicting no change, but among the metal oxides alone it was hardly better than predicting no change. Barriers for electrons failed the same check (1.6 eV off, no better than no change), and oxynitrides, the interface's own dipole and the other properties are unchecked.", "properties": {"barrier for holes": {"bar": "missed, with an error in a change of 0.63 eV, where 0.5 was allowed and predicting no change gives 1.03", "least_change_taken_as_resolved": "0.65 eV"}}, "failed": {"barrier for electrons": "an error in a change of 1.63 eV, against a bar of 0.50 and 1.60 for predicting no change"}}, "known_limit": "Against 12 measured cases on GaN and SiC, ten of this method's conduction edges were within about 0.8 eV, as often high as low. MgO's was about 3 eV too low, and that of an oxide of Al and Ti 1.5 eV too high. So a change in the barrier for electrons between insulators was no better than predicting none.", "caveats": ["By our own rule, a cell is partly crystallised if its cations' strongest Bragg peak is over half a perfect crystal's. Glassy ones have 0.15 to 0.4 of it, and some lie between.", "The hybrid's gaps of these glasses can miss those of real films by about 2 eV either way. Silica's is 9.9 eV against a measured 8.9 (Afanas'ev and Stesmans, 2000), and MgO's barriers on GaN are 2.3 eV for holes and 0.1 for electrons, against a measured 1.2 and 2.8 (Supardan and colleagues, 2019)."], "quench_ps": 13.8, "partly_crystallised": false, "strongest_bragg_peak_of_the_cations": 0.253, "barriers_ev": {"electrons": 0.181, "holes": 2.573}, "r2scan_gap_at_one_k_point_ev": 2.242, "largest_force_left_ev_angstrom": 0.056, "structure_from_learned_potential": {"lattice_angstrom": [[9.228, 5.328, 0.0], [-9.228, 5.328, 0.0], [0.0, 0.0, 45.264]], "sites_fractional": [["Si", 0.0002, 0.4968, 0.6075], ["Si", 0.1661, 0.8349, 0.6055], ["Si", 0.0029, 0.0019, 0.6049], ["Si", 0.1683, 0.3351, 0.6047], ["Si", 0.3345, 0.6696, 0.6052], ["Si", 0.3318, 0.1702, 0.6049], ["Si", 0.5034, 0.5062, 0.6058], ["Si", 0.669, 0.8359, 0.6051], ["Si", 0.4999, 0.0025, 0.6043], ["Si", 0.6667, 0.3354, 0.6053], ["Si", 0.8328, 0.6663, 0.6053], ["Si", 0.8315, 0.1658, 0.605], ["C", 0.1645, 0.6662, 0.5922], ["C", 0.3325, 0.002, 0.5915], ["C", 0.1661, 0.1681, 0.5905], ["C", 0.335, 0.5025, 0.5918], ["C", 0.5022, 0.8363, 0.5912], ["C", 0.5004, 0.3367, 0.592], ["C", 0.669, 0.6696, 0.591], ["C", 0.8356, 0.0017, 0.5915], ["C", 0.6664, 0.1686, 0.5912], ["C", 0.8354, 0.5008, 0.5922], ["C", 0.9996, 0.8337, 0.5919], ["C", 0.9998, 0.3332, 0.5919], ["Si", 0.1657, 0.6662, 0.5503], ["Si", 0.333, 0.0002, 0.5498], ["Si", 0.1663, 0.1668, 0.5494], ["Si", 0.3337, 0.5005, 0.55], ["Si", 0.5004, 0.8338, 0.5498], ["Si", 0.5, 0.3341, 0.5501], ["Si", 0.667, 0.6671, 0.5497], ["Si", 0.8338, 0.0003, 0.5498], ["Si", 0.6665, 0.167, 0.5497], ["Si", 0.8341, 0.5002, 0.5502], ["Si", 0.9998, 0.8332, 0.5499], ["Si", 0.9999, 0.3336, 0.5501], ["C", 0.1667, 0.5, 0.536], ["C", 0.3333, 0.8333, 0.536], ["C", 0.1667, 1.0, 0.536], ["C", 0.3333, 0.3333, 0.536], ["C", 0.5, 0.6667, 0.536], ["C", 0.5, 0.1667, 0.536], ["C", 0.6667, 0.5, 0.536], ["C", 0.8333, 0.8333, 0.536], ["C", 0.6667, 1.0, 0.536], ["C", 0.8333, 0.3333, 0.536], ["C", 0.0, 0.6667, 0.536], ["C", 0.0, 0.1667, 0.536], ["Si", 0.1667, 0.5, 0.4942], ["Si", 0.3333, 0.8333, 0.4942], ["Si", 0.1667, 1.0, 0.4942], ["Si", 0.3333, 0.3333, 0.4942], ["Si", 0.5, 0.6667, 0.4942], ["Si", 0.5, 0.1667, 0.4942], ["Si", 0.6667, 0.5, 0.4942], ["Si", 0.8333, 0.8333, 0.4942], ["Si", 0.6667, 1.0, 0.4942], ["Si", 0.8333, 0.3333, 0.4942], ["Si", 0.0, 0.6667, 0.4942], ["Si", 0.0, 0.1667, 0.4942], ["C", 0.1667, 0.6667, 0.4802], ["C", 0.3333, 0.0, 0.4802], ["C", 0.1667, 0.1667, 0.4802], ["C", 0.3333, 0.5, 0.4802], ["C", 0.5, 0.8333, 0.4802], ["C", 0.5, 0.3333, 0.4802], ["C", 0.6667, 0.6667, 0.4802], ["C", 0.8333, 0.0, 0.4802], ["C", 0.6667, 0.1667, 0.4802], ["C", 0.8333, 0.5, 0.4802], ["C", 0.0, 0.8333, 0.4802], ["C", 0.0, 0.3333, 0.4802], ["Si", 0.1667, 0.6667, 0.4385], ["Si", 0.3333, 0.0, 0.4385], ["Si", 0.1667, 0.1667, 0.4385], ["Si", 0.3333, 0.5, 0.4385], ["Si", 0.5, 0.8333, 0.4385], ["Si", 0.5, 0.3333, 0.4385], ["Si", 0.6667, 0.6667, 0.4385], ["Si", 0.8333, 0.0, 0.4385], ["Si", 0.6667, 0.1667, 0.4385], ["Si", 0.8333, 0.5, 0.4385], ["Si", 0.0, 0.8333, 0.4385], ["Si", 0.0, 0.3333, 0.4385], ["C", 1.0, 0.5, 0.4248], ["C", 0.1667, 0.8333, 0.4248], ["C", 0.0, 0.0, 0.4248], ["C", 0.1667, 0.3333, 0.4248], ["C", 0.3333, 0.6667, 0.4248], ["C", 0.3333, 0.1667, 0.4248], ["C", 0.5, 0.5, 0.4248], ["C", 0.6667, 0.8333, 0.4248], ["C", 0.5, 1.0, 0.4248], ["C", 0.6667, 0.3333, 0.4248], ["C", 0.8333, 0.6667, 0.4248], ["C", 0.8333, 0.1667, 0.4248], ["Si", 1.0, 0.5, 0.3829], ["Si", 0.1667, 0.8333, 0.3829], ["Si", 0.0, 0.0, 0.3829], ["Si", 0.1667, 0.3333, 0.3829], ["Si", 0.3333, 0.6667, 0.3829], ["Si", 0.3333, 0.1667, 0.3829], ["Si", 0.5, 0.5, 0.3829], ["Si", 0.6667, 0.8333, 0.3829], ["Si", 0.5, 1.0, 0.3829], ["Si", 0.6667, 0.3333, 0.3829], ["Si", 0.8333, 0.6667, 0.3829], ["Si", 0.8333, 0.1667, 0.3829], ["C", 0.1667, 0.6667, 0.369], ["C", 0.3333, 0.0, 0.369], ["C", 0.1667, 0.1667, 0.369], ["C", 0.3333, 0.5, 0.369], ["C", 0.5, 0.8333, 0.369], ["C", 0.5, 0.3333, 0.369], ["C", 0.6667, 0.6667, 0.369], ["C", 0.8333, 0.0, 0.369], ["C", 0.6667, 0.1667, 0.369], ["C", 0.8333, 0.5, 0.369], ["C", 0.0, 0.8333, 0.369], ["C", 0.0, 0.3333, 0.369], ["H", 0.1667, 0.6667, 0.3454], ["H", 0.3333, 0.0, 0.3454], ["H", 0.1667, 0.1667, 0.3454], ["H", 0.3333, 0.5, 0.3454], ["H", 0.5, 0.8333, 0.3454], ["H", 0.5, 0.3333, 0.3454], ["H", 0.6667, 0.6667, 0.3454], ["H", 0.8333, 0.0, 0.3454], ["H", 0.6667, 0.1667, 0.3454], ["H", 0.8333, 0.5, 0.3454], ["H", 0.0, 0.8333, 0.3454], ["H", 0.0, 0.3333, 0.3454], ["Si", 0.9962, 0.4973, 0.9992], ["Si", 0.1657, 0.8327, 0.0002], ["Si", 0.9982, 0.0029, 0.9972], ["Si", 0.1649, 0.3344, 0.0004], ["Si", 0.3303, 0.6652, 0.9999], ["Si", 0.3328, 0.1665, 0.9995], ["Si", 0.5008, 0.4999, 0.9992], ["Si", 0.6658, 0.8371, 0.9997], ["Si", 0.496, 0.9973, 0.0007], ["Si", 0.6656, 0.3341, 0.9999], ["Si", 0.8312, 0.6684, 0.0005], ["Si", 0.8324, 0.1659, 0.0013], ["C", 0.1632, 0.6644, 0.0137], ["C", 0.3313, 0.9995, 0.014], ["C", 0.1653, 0.1665, 0.0129], ["C", 0.3338, 0.5009, 0.0135], ["C", 0.4966, 0.8317, 0.0141], ["C", 0.4996, 0.3332, 0.0141], ["C", 0.665, 0.6687, 0.0135], ["C", 0.8338, 0.0004, 0.0141], ["C", 0.6638, 0.1659, 0.0137], ["C", 0.8319, 0.5005, 0.0135], ["C", 0.9997, 0.8359, 0.0127], ["C", 0.9978, 0.3332, 0.0144], ["Si", 0.1659, 0.666, 0.0554], ["Si", 0.3331, 0.0, 0.0556], ["Si", 0.1661, 0.1664, 0.055], ["Si", 0.3337, 0.5003, 0.0553], ["Si", 0.4993, 0.8328, 0.0556], ["Si", 0.4999, 0.3333, 0.0555], ["Si", 0.6661, 0.667, 0.0553], ["Si", 0.834, 0.0001, 0.0555], ["Si", 0.6659, 0.1665, 0.0556], ["Si", 0.8332, 0.5, 0.0554], ["Si", 0.0001, 0.8343, 0.055], ["Si", 0.9997, 0.3334, 0.0557], ["C", 0.1667, 0.5, 0.0694], ["C", 0.3333, 0.8333, 0.0694], ["C", 0.1667, 1.0, 0.0694], ["C", 0.3333, 0.3333, 0.0694], ["C", 0.5, 0.6667, 0.0694], ["C", 0.5, 0.1667, 0.0694], ["C", 0.6667, 0.5, 0.0694], ["C", 0.8333, 0.8333, 0.0694], ["C", 0.6667, 1.0, 0.0694], ["C", 0.8333, 0.3333, 0.0694], ["C", 0.0, 0.6667, 0.0694], ["C", 0.0, 0.1667, 0.0694], ["Si", 0.1667, 0.5, 0.1113], ["Si", 0.3333, 0.8333, 0.1113], ["Si", 0.1667, 1.0, 0.1113], ["Si", 0.3333, 0.3333, 0.1113], ["Si", 0.5, 0.6667, 0.1113], ["Si", 0.5, 0.1667, 0.1113], ["Si", 0.6667, 0.5, 0.1113], ["Si", 0.8333, 0.8333, 0.1113], ["Si", 0.6667, 1.0, 0.1113], ["Si", 0.8333, 0.3333, 0.1113], ["Si", 0.0, 0.6667, 0.1113], ["Si", 0.0, 0.1667, 0.1113], ["C", 0.1667, 0.6667, 0.1252], ["C", 0.3333, 0.0, 0.1252], ["C", 0.1667, 0.1667, 0.1252], ["C", 0.3333, 0.5, 0.1252], ["C", 0.5, 0.8333, 0.1252], ["C", 0.5, 0.3333, 0.1252], ["C", 0.6667, 0.6667, 0.1252], ["C", 0.8333, 0.0, 0.1252], ["C", 0.6667, 0.1667, 0.1252], ["C", 0.8333, 0.5, 0.1252], ["C", 0.0, 0.8333, 0.1252], ["C", 0.0, 0.3333, 0.1252], ["Si", 0.1667, 0.6667, 0.1669], ["Si", 0.3333, 0.0, 0.1669], ["Si", 0.1667, 0.1667, 0.1669], ["Si", 0.3333, 0.5, 0.1669], ["Si", 0.5, 0.8333, 0.1669], ["Si", 0.5, 0.3333, 0.1669], ["Si", 0.6667, 0.6667, 0.1669], ["Si", 0.8333, 0.0, 0.1669], ["Si", 0.6667, 0.1667, 0.1669], ["Si", 0.8333, 0.5, 0.1669], ["Si", 0.0, 0.8333, 0.1669], ["Si", 0.0, 0.3333, 0.1669], ["C", 1.0, 0.5, 0.1807], ["C", 0.1667, 0.8333, 0.1807], ["C", 0.0, 0.0, 0.1807], ["C", 0.1667, 0.3333, 0.1807], ["C", 0.3333, 0.6667, 0.1807], ["C", 0.3333, 0.1667, 0.1807], ["C", 0.5, 0.5, 0.1807], ["C", 0.6667, 0.8333, 0.1807], ["C", 0.5, 1.0, 0.1807], ["C", 0.6667, 0.3333, 0.1807], ["C", 0.8333, 0.6667, 0.1807], ["C", 0.8333, 0.1667, 0.1807], ["Si", 1.0, 0.5, 0.2225], ["Si", 0.1667, 0.8333, 0.2225], ["Si", 0.0, 0.0, 0.2225], ["Si", 0.1667, 0.3333, 0.2225], ["Si", 0.3333, 0.6667, 0.2225], ["Si", 0.3333, 0.1667, 0.2225], ["Si", 0.5, 0.5, 0.2225], ["Si", 0.6667, 0.8333, 0.2225], ["Si", 0.5, 1.0, 0.2225], ["Si", 0.6667, 0.3333, 0.2225], ["Si", 0.8333, 0.6667, 0.2225], ["Si", 0.8333, 0.1667, 0.2225], ["C", 0.1667, 0.6667, 0.2364], ["C", 0.3333, 0.0, 0.2364], ["C", 0.1667, 0.1667, 0.2364], ["C", 0.3333, 0.5, 0.2364], ["C", 0.5, 0.8333, 0.2364], ["C", 0.5, 0.3333, 0.2364], ["C", 0.6667, 0.6667, 0.2364], ["C", 0.8333, 0.0, 0.2364], ["C", 0.6667, 0.1667, 0.2364], ["C", 0.8333, 0.5, 0.2364], ["C", 0.0, 0.8333, 0.2364], ["C", 0.0, 0.3333, 0.2364], ["H", 0.1667, 0.6667, 0.2601], ["H", 0.3333, 0.0, 0.2601], ["H", 0.1667, 0.1667, 0.2601], ["H", 0.3333, 0.5, 0.2601], ["H", 0.5, 0.8333, 0.2601], ["H", 0.5, 0.3333, 0.2601], ["H", 0.6667, 0.6667, 0.2601], ["H", 0.8333, 0.0, 0.2601], ["H", 0.6667, 0.1667, 0.2601], ["H", 0.8333, 0.5, 0.2601], ["H", 0.0, 0.8333, 0.2601], ["H", 0.0, 0.3333, 0.2601], ["Ga", 0.0129, 0.8465, 0.6707], ["O", 0.4986, 0.1423, 0.6931], ["O", 0.9914, 0.7069, 0.8388], ["O", 0.0788, 0.8779, 0.791], ["Ga", 0.1282, 0.1552, 0.7747], ["O", 0.9961, 0.1834, 0.6829], ["Ta", 0.2471, 0.5278, 0.7857], ["Ga", 0.6016, 0.5924, 0.8141], ["Ga", 0.3378, 0.8353, 0.659], ["O", 0.4993, 0.3175, 0.7364], ["O", 0.9957, 0.0089, 0.9616], ["O", 0.9869, 0.2656, 0.8433], ["O", 0.1695, 0.3289, 0.6408], ["O", 0.988, 0.6742, 0.6865], ["O", 0.7406, 0.3111, 0.8141], ["O", 0.6299, 0.6474, 0.9052], ["Ta", 0.3548, 0.1472, 0.7172], ["O", 0.6868, 0.5382, 0.6929], ["O", 0.167, 0.0176, 0.6901], ["O", 0.4902, 0.9814, 0.9638], ["O", 0.9461, 0.8255, 0.9096], ["O", 0.8037, 0.3342, 0.6871], ["O", 0.3142, 0.1795, 0.6406], ["O", 0.1713, 0.8431, 0.642], ["O", 0.7815, 0.0733, 0.8014], ["O", 0.4505, 0.6354, 0.8069], ["Ga", 0.1399, 0.6848, 0.8273], ["O", 0.2858, 0.3155, 0.8571], ["Ta", 0.6575, 0.4953, 0.7479], ["O", 0.5926, 0.8695, 0.852], ["O", 0.4891, 0.3454, 0.9068], ["O", 0.5239, 0.5334, 0.6415], ["O", 0.1596, 0.3478, 0.9649], ["Ta", 0.1779, 0.1877, 0.6678], ["Ga", 0.5875, 0.051, 0.7231], ["O", 0.3159, 0.6647, 0.9631], ["Ga", 0.5577, 0.1789, 0.8173], ["O", 0.3368, 0.6163, 0.7506], ["Ta", 0.3109, 0.8219, 0.9363], ["O", 0.6874, 0.1797, 0.919], ["O", 0.338, 0.6831, 0.6405], ["Ga", 0.4014, 0.7032, 0.8417], ["O", 0.8359, 0.5053, 0.7449], ["Ga", 0.8146, 0.0084, 0.6699], ["O", 0.0176, 0.4084, 0.7803], ["O", 0.3058, 0.819, 0.8508], ["O", 0.6697, 0.0321, 0.6883], ["Ga", 0.5964, 0.7974, 0.8919], ["O", 0.2021, 0.553, 0.8294], ["O", 0.2366, 0.7372, 0.7912], ["Ga", 0.519, 0.7219, 0.7347], ["Ga", 0.9815, 0.352, 0.6765], ["Ga", 0.8901, 0.2789, 0.8109], ["O", 0.1946, 0.6579, 0.915], ["Ga", 0.4911, 0.3258, 0.9464], ["O", 0.9894, 0.4853, 0.963], ["Ta", 0.2532, 0.9093, 0.77], ["O", 0.6679, 0.8605, 0.9645], ["O", 0.9903, 0.4784, 0.6441], ["O", 0.4884, 0.1466, 0.8559], ["O", 0.3147, 0.7954, 0.6968], ["O", 0.7591, 0.1955, 0.7448], ["Ga", 0.9613, 0.9992, 0.9223], ["O", 0.8304, 0.6624, 0.642], ["Ga", 0.8291, 0.3599, 0.9342], ["Ga", 0.7505, 0.9367, 0.8292], ["O", 0.0585, 0.4682, 0.7127], ["Ta", 0.7959, 0.6564, 0.9238], ["O", 0.8188, 0.1614, 0.9651], ["O", 0.8179, 0.5055, 0.9128], ["O", 0.0695, 0.1415, 0.8963], ["O", 0.2865, 0.4378, 0.9114], ["O", 0.6827, 0.8394, 0.6414], ["Ta", 0.4372, 0.454, 0.8825], ["O", 0.6172, 0.4724, 0.7882], ["O", 0.7761, 0.7816, 0.8129], ["O", 0.4112, 0.0134, 0.7401], ["O", 0.6139, 0.9135, 0.7459], ["O", 0.77, 0.959, 0.9106], ["O", 0.0764, 0.0915, 0.8135], ["O", 0.6473, 0.663, 0.7457], ["O", 0.8139, 0.1535, 0.6412], ["Ta", 0.3212, 0.9879, 0.8682], ["O", 0.4945, 0.0056, 0.6409], ["Ta", 0.6704, 0.0199, 0.9385], ["O", 0.9028, 0.965, 0.8535], ["Ga", 0.648, 0.1731, 0.6652], ["O", 0.3442, 0.168, 0.9637], ["O", 0.2344, 0.0876, 0.7537], ["Ta", 0.1596, 0.4688, 0.9334], ["O", 0.1407, 0.7778, 0.7416], ["O", 0.5086, 0.4917, 0.9635], ["O", 0.015, 0.0045, 0.6417], ["O", 0.5237, 0.689, 0.6951], ["O", 0.8373, 0.8501, 0.684], ["Ga", 0.795, 0.051, 0.7604], ["Ga", 0.8224, 0.5059, 0.6704], ["O", 0.8265, 0.6717, 0.9644], ["Ta", 0.6492, 0.6686, 0.6713], ["O", 0.4029, 0.0415, 0.7992], ["Ga", 0.9129, 0.3857, 0.7427], ["O", 0.1832, 0.8333, 0.964], ["O", 0.2418, 0.3542, 0.7819], ["O", 0.1592, 0.9935, 0.8546], ["O", 0.6662, 0.3388, 0.963], ["O", 0.6703, 0.3346, 0.6415], ["O", 0.9869, 0.3573, 0.9152], ["O", 0.4236, 0.6344, 0.8764], ["O", 0.4968, 0.866, 0.9155], ["Ga", 0.1325, 0.6722, 0.7094], ["O", 0.3094, 0.288, 0.6976], ["Ta", 0.9844, 0.872, 0.8257], ["Ta", 0.0857, 0.1735, 0.8559], ["O", 0.5708, 0.5157, 0.8505], ["O", 0.3089, 0.9652, 0.9086], ["O", 0.9737, 0.0973, 0.7513]]}, "structure_after_r2scan": {"lattice_angstrom": [[9.228, 5.328, 0.0], [-9.228, 5.328, 0.0], [0.0, 0.0, 45.264]], "sites_fractional": [["Si", 0.9998, 0.4967, 0.607], ["Si", 0.1662, 0.834, 0.6054], ["Si", 0.0027, 0.0008, 0.6049], ["Si", 0.1671, 0.3343, 0.6052], ["Si", 0.3341, 0.6685, 0.6054], ["Si", 0.3317, 0.1699, 0.6049], ["Si", 0.5035, 0.5049, 0.6057], ["Si", 0.669, 0.8345, 0.6052], ["Si", 0.5001, 0.0017, 0.6043], ["Si", 0.6668, 0.3341, 0.6055], ["Si", 0.833, 0.6654, 0.6052], ["Si", 0.8321, 0.1654, 0.605], ["C", 0.1647, 0.6657, 0.5922], ["C", 0.3327, 0.0017, 0.5917], ["C", 0.1658, 0.1678, 0.5908], ["C", 0.3343, 0.5011, 0.5922], ["C", 0.5022, 0.8352, 0.5914], ["C", 0.5008, 0.3357, 0.5922], ["C", 0.6689, 0.6686, 0.5911], ["C", 0.8355, 0.001, 0.5917], ["C", 0.6667, 0.1678, 0.5914], ["C", 0.8346, 0.4999, 0.5922], ["C", 0.9997, 0.8329, 0.5919], ["C", 0.9998, 0.3328, 0.592], ["Si", 0.1657, 0.6661, 0.5502], ["Si", 0.333, 0.0002, 0.5498], ["Si", 0.1662, 0.1668, 0.5495], ["Si", 0.3335, 0.5, 0.5501], ["Si", 0.5005, 0.8336, 0.5498], ["Si", 0.5001, 0.3338, 0.5501], ["Si", 0.667, 0.667, 0.5497], ["Si", 0.8338, 0.0002, 0.5498], ["Si", 0.6666, 0.1668, 0.5497], ["Si", 0.8338, 0.5, 0.5501], ["Si", 0.9999, 0.833, 0.5499], ["Si", 0.0, 0.3334, 0.55], ["C", 0.1667, 0.5, 0.536], ["C", 0.3333, 0.8333, 0.536], ["C", 0.1667, 1.0, 0.536], ["C", 0.3333, 0.3333, 0.536], ["C", 0.5, 0.6667, 0.536], ["C", 0.5, 0.1667, 0.536], ["C", 0.6667, 0.5, 0.536], ["C", 0.8333, 0.8333, 0.536], ["C", 0.6667, 1.0, 0.536], ["C", 0.8333, 0.3333, 0.536], ["C", 0.0, 0.6667, 0.536], ["C", 0.0, 0.1667, 0.536], ["Si", 0.1667, 0.5, 0.4942], ["Si", 0.3333, 0.8333, 0.4942], ["Si", 0.1667, 1.0, 0.4942], ["Si", 0.3333, 0.3333, 0.4942], ["Si", 0.5, 0.6667, 0.4942], ["Si", 0.5, 0.1667, 0.4942], ["Si", 0.6667, 0.5, 0.4942], ["Si", 0.8333, 0.8333, 0.4942], ["Si", 0.6667, 1.0, 0.4942], ["Si", 0.8333, 0.3333, 0.4942], ["Si", 0.0, 0.6667, 0.4942], ["Si", 0.0, 0.1667, 0.4942], ["C", 0.1667, 0.6667, 0.4802], ["C", 0.3333, 0.0, 0.4802], ["C", 0.1667, 0.1667, 0.4802], ["C", 0.3333, 0.5, 0.4802], ["C", 0.5, 0.8333, 0.4802], ["C", 0.5, 0.3333, 0.4802], ["C", 0.6667, 0.6667, 0.4802], ["C", 0.8333, 0.0, 0.4802], ["C", 0.6667, 0.1667, 0.4802], ["C", 0.8333, 0.5, 0.4802], ["C", 0.0, 0.8333, 0.4802], ["C", 0.0, 0.3333, 0.4802], ["Si", 0.1667, 0.6667, 0.4385], ["Si", 0.3333, 0.0, 0.4385], ["Si", 0.1667, 0.1667, 0.4385], ["Si", 0.3333, 0.5, 0.4385], ["Si", 0.5, 0.8333, 0.4385], ["Si", 0.5, 0.3333, 0.4385], ["Si", 0.6667, 0.6667, 0.4385], ["Si", 0.8333, 0.0, 0.4385], ["Si", 0.6667, 0.1667, 0.4385], ["Si", 0.8333, 0.5, 0.4385], ["Si", 0.0, 0.8333, 0.4385], ["Si", 0.0, 0.3333, 0.4385], ["C", 1.0, 0.5, 0.4248], ["C", 0.1667, 0.8333, 0.4248], ["C", 0.0, 0.0, 0.4248], ["C", 0.1667, 0.3333, 0.4248], ["C", 0.3333, 0.6667, 0.4248], ["C", 0.3333, 0.1667, 0.4248], ["C", 0.5, 0.5, 0.4248], ["C", 0.6667, 0.8333, 0.4248], ["C", 0.5, 1.0, 0.4248], ["C", 0.6667, 0.3333, 0.4248], ["C", 0.8333, 0.6667, 0.4248], ["C", 0.8333, 0.1667, 0.4248], ["Si", 1.0, 0.5, 0.3829], ["Si", 0.1667, 0.8333, 0.3829], ["Si", 0.0, 0.0, 0.3829], ["Si", 0.1667, 0.3333, 0.3829], ["Si", 0.3333, 0.6667, 0.3829], ["Si", 0.3333, 0.1667, 0.3829], ["Si", 0.5, 0.5, 0.3829], ["Si", 0.6667, 0.8333, 0.3829], ["Si", 0.5, 1.0, 0.3829], ["Si", 0.6667, 0.3333, 0.3829], ["Si", 0.8333, 0.6667, 0.3829], ["Si", 0.8333, 0.1667, 0.3829], ["C", 0.1667, 0.6667, 0.369], ["C", 0.3333, 0.0, 0.369], ["C", 0.1667, 0.1667, 0.369], ["C", 0.3333, 0.5, 0.369], ["C", 0.5, 0.8333, 0.369], ["C", 0.5, 0.3333, 0.369], ["C", 0.6667, 0.6667, 0.369], ["C", 0.8333, 0.0, 0.369], ["C", 0.6667, 0.1667, 0.369], ["C", 0.8333, 0.5, 0.369], ["C", 0.0, 0.8333, 0.369], ["C", 0.0, 0.3333, 0.369], ["H", 0.1667, 0.6667, 0.3454], ["H", 0.3333, 0.0, 0.3454], ["H", 0.1667, 0.1667, 0.3454], ["H", 0.3333, 0.5, 0.3454], ["H", 0.5, 0.8333, 0.3454], ["H", 0.5, 0.3333, 0.3454], ["H", 0.6667, 0.6667, 0.3454], ["H", 0.8333, 0.0, 0.3454], ["H", 0.6667, 0.1667, 0.3454], ["H", 0.8333, 0.5, 0.3454], ["H", 0.0, 0.8333, 0.3454], ["H", 0.0, 0.3333, 0.3454], ["Si", 0.9962, 0.4958, 0.9994], ["Si", 0.1661, 0.8315, 0.0003], ["Si", 0.9983, 0.0012, 0.9976], ["Si", 0.1651, 0.3331, 0.0007], ["Si", 0.3304, 0.6635, 0.0003], ["Si", 0.3327, 0.1654, 0.9997], ["Si", 0.5006, 0.4986, 0.9994], ["Si", 0.6662, 0.836, 0.0003], ["Si", 0.4961, 0.996, 0.0008], ["Si", 0.6658, 0.3329, 0.0002], ["Si", 0.8311, 0.6669, 0.0007], ["Si", 0.8324, 0.1644, 0.0015], ["C", 0.1634, 0.6633, 0.0137], ["C", 0.3315, 0.9985, 0.0139], ["C", 0.1654, 0.1654, 0.0129], ["C", 0.3339, 0.4996, 0.0136], ["C", 0.4967, 0.8305, 0.0142], ["C", 0.4996, 0.3321, 0.0141], ["C", 0.6652, 0.6676, 0.0135], ["C", 0.8342, 0.9995, 0.0143], ["C", 0.6639, 0.1648, 0.0137], ["C", 0.8322, 0.4996, 0.0135], ["C", 0.9999, 0.8343, 0.0126], ["C", 0.9979, 0.3318, 0.0144], ["Si", 0.1658, 0.6657, 0.0554], ["Si", 0.3331, 0.9998, 0.0556], ["Si", 0.1661, 0.1661, 0.055], ["Si", 0.3338, 0.5001, 0.0554], ["Si", 0.4992, 0.8325, 0.0557], ["Si", 0.4999, 0.3331, 0.0555], ["Si", 0.6661, 0.6668, 0.0554], ["Si", 0.8341, 0.9999, 0.0556], ["Si", 0.6657, 0.1662, 0.0556], ["Si", 0.8332, 0.4998, 0.0554], ["Si", 0.0001, 0.834, 0.055], ["Si", 0.9996, 0.333, 0.0558], ["C", 0.1667, 0.5, 0.0694], ["C", 0.3333, 0.8333, 0.0694], ["C", 0.1667, 1.0, 0.0694], ["C", 0.3333, 0.3333, 0.0694], ["C", 0.5, 0.6667, 0.0694], ["C", 0.5, 0.1667, 0.0694], ["C", 0.6667, 0.5, 0.0694], ["C", 0.8333, 0.8333, 0.0694], ["C", 0.6667, 1.0, 0.0694], ["C", 0.8333, 0.3333, 0.0694], ["C", 0.0, 0.6667, 0.0694], ["C", 0.0, 0.1667, 0.0694], ["Si", 0.1667, 0.5, 0.1113], ["Si", 0.3333, 0.8333, 0.1113], ["Si", 0.1667, 1.0, 0.1113], ["Si", 0.3333, 0.3333, 0.1113], ["Si", 0.5, 0.6667, 0.1113], ["Si", 0.5, 0.1667, 0.1113], ["Si", 0.6667, 0.5, 0.1113], ["Si", 0.8333, 0.8333, 0.1113], ["Si", 0.6667, 1.0, 0.1113], ["Si", 0.8333, 0.3333, 0.1113], ["Si", 0.0, 0.6667, 0.1113], ["Si", 0.0, 0.1667, 0.1113], ["C", 0.1667, 0.6667, 0.1252], ["C", 0.3333, 0.0, 0.1252], ["C", 0.1667, 0.1667, 0.1252], ["C", 0.3333, 0.5, 0.1252], ["C", 0.5, 0.8333, 0.1252], ["C", 0.5, 0.3333, 0.1252], ["C", 0.6667, 0.6667, 0.1252], ["C", 0.8333, 0.0, 0.1252], ["C", 0.6667, 0.1667, 0.1252], ["C", 0.8333, 0.5, 0.1252], ["C", 0.0, 0.8333, 0.1252], ["C", 0.0, 0.3333, 0.1252], ["Si", 0.1667, 0.6667, 0.1669], ["Si", 0.3333, 0.0, 0.1669], ["Si", 0.1667, 0.1667, 0.1669], ["Si", 0.3333, 0.5, 0.1669], ["Si", 0.5, 0.8333, 0.1669], ["Si", 0.5, 0.3333, 0.1669], ["Si", 0.6667, 0.6667, 0.1669], ["Si", 0.8333, 0.0, 0.1669], ["Si", 0.6667, 0.1667, 0.1669], ["Si", 0.8333, 0.5, 0.1669], ["Si", 0.0, 0.8333, 0.1669], ["Si", 0.0, 0.3333, 0.1669], ["C", 1.0, 0.5, 0.1807], ["C", 0.1667, 0.8333, 0.1807], ["C", 0.0, 0.0, 0.1807], ["C", 0.1667, 0.3333, 0.1807], ["C", 0.3333, 0.6667, 0.1807], ["C", 0.3333, 0.1667, 0.1807], ["C", 0.5, 0.5, 0.1807], ["C", 0.6667, 0.8333, 0.1807], ["C", 0.5, 1.0, 0.1807], ["C", 0.6667, 0.3333, 0.1807], ["C", 0.8333, 0.6667, 0.1807], ["C", 0.8333, 0.1667, 0.1807], ["Si", 1.0, 0.5, 0.2225], ["Si", 0.1667, 0.8333, 0.2225], ["Si", 0.0, 0.0, 0.2225], ["Si", 0.1667, 0.3333, 0.2225], ["Si", 0.3333, 0.6667, 0.2225], ["Si", 0.3333, 0.1667, 0.2225], ["Si", 0.5, 0.5, 0.2225], ["Si", 0.6667, 0.8333, 0.2225], ["Si", 0.5, 1.0, 0.2225], ["Si", 0.6667, 0.3333, 0.2225], ["Si", 0.8333, 0.6667, 0.2225], ["Si", 0.8333, 0.1667, 0.2225], ["C", 0.1667, 0.6667, 0.2364], ["C", 0.3333, 0.0, 0.2364], ["C", 0.1667, 0.1667, 0.2364], ["C", 0.3333, 0.5, 0.2364], ["C", 0.5, 0.8333, 0.2364], ["C", 0.5, 0.3333, 0.2364], ["C", 0.6667, 0.6667, 0.2364], ["C", 0.8333, 0.0, 0.2364], ["C", 0.6667, 0.1667, 0.2364], ["C", 0.8333, 0.5, 0.2364], ["C", 0.0, 0.8333, 0.2364], ["C", 0.0, 0.3333, 0.2364], ["H", 0.1667, 0.6667, 0.2601], ["H", 0.3333, 0.0, 0.2601], ["H", 0.1667, 0.1667, 0.2601], ["H", 0.3333, 0.5, 0.2601], ["H", 0.5, 0.8333, 0.2601], ["H", 0.5, 0.3333, 0.2601], ["H", 0.6667, 0.6667, 0.2601], ["H", 0.8333, 0.0, 0.2601], ["H", 0.6667, 0.1667, 0.2601], ["H", 0.8333, 0.5, 0.2601], ["H", 0.0, 0.8333, 0.2601], ["H", 0.0, 0.3333, 0.2601], ["Ga", 0.0132, 0.8401, 0.6702], ["O", 0.5014, 0.135, 0.6937], ["O", 0.9968, 0.6992, 0.8386], ["O", 0.0818, 0.8681, 0.7906], ["Ga", 0.1312, 0.1451, 0.7747], ["O", 0.9953, 0.175, 0.6836], ["Ta", 0.2476, 0.5158, 0.7854], ["Ga", 0.6042, 0.5819, 0.8135], ["Ga", 0.3393, 0.8345, 0.6586], ["O", 0.5031, 0.3137, 0.736], ["O", 0.9953, 0.0058, 0.9618], ["O", 0.9899, 0.2555, 0.8422], ["O", 0.161, 0.3252, 0.6418], ["O", 0.9896, 0.6696, 0.6868], ["O", 0.7424, 0.2968, 0.8135], ["O", 0.631, 0.6408, 0.9053], ["Ta", 0.3578, 0.1424, 0.7175], ["O", 0.691, 0.5329, 0.6928], ["O", 0.1676, 0.0126, 0.69], ["O", 0.4904, 0.9782, 0.9636], ["O", 0.9495, 0.8199, 0.9098], ["O", 0.8088, 0.3291, 0.6871], ["O", 0.3145, 0.1803, 0.6407], ["O", 0.1711, 0.8411, 0.6421], ["O", 0.7845, 0.0622, 0.8006], ["O", 0.4541, 0.6263, 0.8064], ["Ga", 0.143, 0.6729, 0.8277], ["O", 0.2879, 0.306, 0.8572], ["Ta", 0.6647, 0.491, 0.7467], ["O", 0.5965, 0.8611, 0.8517], ["O", 0.4915, 0.3417, 0.9072], ["O", 0.5242, 0.5288, 0.6415], ["O", 0.1613, 0.3461, 0.9651], ["Ta", 0.1773, 0.1822, 0.6682], ["Ga", 0.5883, 0.042, 0.7227], ["O", 0.3167, 0.6612, 0.9633], ["Ga", 0.561, 0.1644, 0.818], ["O", 0.3413, 0.6071, 0.7508], ["Ta", 0.3118, 0.8174, 0.9367], ["O", 0.69, 0.176, 0.9192], ["O", 0.3363, 0.6803, 0.6407], ["Ga", 0.4069, 0.6947, 0.8411], ["O", 0.841, 0.4965, 0.7446], ["Ga", 0.8164, 0.0022, 0.6695], ["O", 0.021, 0.3987, 0.779], ["O", 0.3075, 0.8065, 0.8512], ["O", 0.6713, 0.0254, 0.6878], ["Ga", 0.5972, 0.7907, 0.8921], ["O", 0.2063, 0.5414, 0.8288], ["O", 0.2386, 0.7273, 0.7915], ["Ga", 0.5223, 0.7132, 0.7347], ["Ga", 0.9842, 0.3444, 0.6738], ["Ga", 0.8938, 0.2687, 0.8097], ["O", 0.1954, 0.6529, 0.9152], ["Ga", 0.4916, 0.3241, 0.947], ["O", 0.9897, 0.4821, 0.9631], ["Ta", 0.2564, 0.8985, 0.7702], ["O", 0.6689, 0.86, 0.9649], ["O", 0.9875, 0.4781, 0.6437], ["O", 0.4926, 0.1359, 0.8564], ["O", 0.3187, 0.7943, 0.6965], ["O", 0.7636, 0.1863, 0.7438], ["Ga", 0.962, 0.9923, 0.9226], ["O", 0.8324, 0.6609, 0.6421], ["Ga", 0.8304, 0.3551, 0.935], ["Ga", 0.7541, 0.9273, 0.8288], ["O", 0.0636, 0.462, 0.7109], ["Ta", 0.798, 0.6508, 0.9239], ["O", 0.818, 0.1592, 0.9653], ["O", 0.8224, 0.5016, 0.913], ["O", 0.0674, 0.1329, 0.8959], ["O", 0.2883, 0.4322, 0.9112], ["O", 0.6848, 0.8363, 0.6416], ["Ta", 0.4391, 0.4477, 0.8825], ["O", 0.6242, 0.4663, 0.7871], ["O", 0.7787, 0.7712, 0.8126], ["O", 0.4161, 0.0096, 0.7408], ["O", 0.6155, 0.9051, 0.7455], ["O", 0.7706, 0.9523, 0.9107], ["O", 0.0789, 0.081, 0.8133], ["O", 0.6543, 0.6592, 0.7455], ["O", 0.8189, 0.1553, 0.6415], ["Ta", 0.3227, 0.9769, 0.8676], ["O", 0.496, 0.0047, 0.641], ["Ta", 0.6714, 0.015, 0.9386], ["O", 0.9058, 0.9551, 0.853], ["Ga", 0.6511, 0.169, 0.6651], ["O", 0.344, 0.1666, 0.9639], ["O", 0.2398, 0.0796, 0.754], ["Ta", 0.1619, 0.4651, 0.9335], ["O", 0.1468, 0.7676, 0.7415], ["O", 0.508, 0.4897, 0.9636], ["O", 0.0144, 0.0015, 0.642], ["O", 0.5259, 0.6815, 0.6951], ["O", 0.8383, 0.8436, 0.6841], ["Ga", 0.7976, 0.041, 0.7595], ["Ga", 0.827, 0.5006, 0.6696], ["O", 0.8256, 0.6685, 0.9644], ["Ta", 0.6516, 0.6624, 0.6711], ["O", 0.4031, 0.0253, 0.8006], ["Ga", 0.9157, 0.3759, 0.7401], ["O", 0.1843, 0.8303, 0.964], ["O", 0.2452, 0.3434, 0.7821], ["O", 0.1609, 0.9854, 0.8545], ["O", 0.6664, 0.3368, 0.9632], ["O", 0.6725, 0.3323, 0.6419], ["O", 0.9886, 0.3518, 0.9157], ["O", 0.4255, 0.6279, 0.8763], ["O", 0.4978, 0.8591, 0.9158], ["Ga", 0.1363, 0.6657, 0.7085], ["O", 0.308, 0.2802, 0.6983], ["Ta", 0.9866, 0.8618, 0.8254], ["Ta", 0.0886, 0.1641, 0.8556], ["O", 0.5717, 0.5072, 0.8501], ["O", 0.3097, 0.9574, 0.908], ["O", 0.9769, 0.0864, 0.7513]]}, "definitions": "The barrier for holes is the channel's valence edge less the insulator's, and that for electrons is the insulator's conduction edge less the channel's. By our own rule, the glass's valence edge passes over one filled level for every 20 anions, which in oxides usually puts it 0.2 to 0.7 eV under the highest, and with nitrogen can put it further. Its conduction edge passes over up to as many empty levels that are spread over fewer than ten atoms.", "run_times": ["r²SCAN and HSE06 on the channel's crystal (8 atoms): 8 s on 16 vCPUs (Intel Xeon).", "melt, quench and vibrations of the glass with PET-MAD, 6 runs (110 atoms): 1,133 to 1,298 s each on 4 vCPUs (Intel Xeon).", "r²SCAN relaxation of the glass in the DFT code, 6 runs (110 atoms): 248 to 396 s each on 16 vCPUs (AMD EPYC, Intel Xeon).", "levels of the glass in the DFT code, once with HSE06 and twice with dielectric-dependent PBE0, 6 runs (110 atoms): 344 to 570 s each on 16 vCPUs (AMD EPYC).", "melt and quench of the insulator on the channel with PET-MAD, 10 runs (284 atoms): 977 to 1,609 s each on 16 vCPUs (AMD EPYC, Intel Xeon).", "r²SCAN relaxation of the stack in the DFT code, 10 runs (380 atoms): 268 to 787 s each on 16 vCPUs (Intel Xeon)."]}